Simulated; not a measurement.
{"formula": "Ba2DyBiO6", "space_group": "Fm-3m", "property": "Seebeck coefficient against doping and temperature", "of": {"carriers": "holes"}, "method": {"name": "Boltzmann equation at a constant relaxation time, on HSE06's bands without spin–orbit coupling, as our own script fitted them to its levels and r²SCAN's", "program": "Our DFT code and BoltzTraP2 26.3.1", "known_error": "In our only tests with gaps over 1 eV in r²SCAN, on three oxides and TiCoSb, whose gaps reach 2.2 eV, it fell short of all 14 measured coefficients, typically by a third. Those tests were with spin–orbit coupling."}, "notes": ["BoltzTraP2 interpolated the bands from 135 k-points that symmetry leaves distinct, and misses further points near the edges by about 2 meV.", "Each mass is that of one parabolic band with as many holes and the same conductivity or Seebeck coefficient.", "While one sign of carrier conducts, the coefficient depends on how the relaxation time changes with energy, and not on its length. The second set of values has scattering in proportion to the density of states, which in doped crystals missed measurements by more, nearly always falling short, and sometimes had the wrong sign.", "Doping only moves the Fermi level in the static crystal's bands, which is crude at 10²¹ per cm³. Phonon drag and polarons are left out, and whether the crystal can be so doped or so heated isn't calculated.", "The remaining notes are on the crystal's structure and ground state.", "A real form can lie above another if it is made at high pressure or temperature. DFT can also misrank two forms, as r²SCAN puts rutile above anatase, and hcp Co above bcc.", "Dy is calculated as trivalent, with its 4f electrons held in the core, so their moment and levels are left out. Its PAW file is pslibrary's, regenerated with an added f projector that was set by agreement with VASP.", "The gap in r²SCAN is usually too narrow, but the 4f levels that are left out, above all Pr's and Tb's, can really lie inside a wide gap, and make the real one narrower still.", "The ground state's values with spin–orbit coupling are our DFT code's without it, plus the changes that VASP finds in r²SCAN, since our DFT code can't add it with our PAW files that hold 4f electrons in the core."], "caution": "Some of these results are doubtful; see the notes after them.", "values": {"net_doping_per_cm3": [1e+18, 1e+19, 1e+20, 1e+21], "seebeck_coefficient_microvolt_per_K": {"300 K": [772, 574, 378, 195], "600 K": [852, 654, 456, 259], "900 K": [887, 689, 490, 292]}, "seebeck_coefficient_with_scattering_by_density_of_states_microvolt_per_K": {"300 K": [702, 504, 310, 143], "600 K": [811, 613, 416, 227], "900 K": [863, 664, 466, 272]}, "conductivity_over_relaxation_time_1e18_per_ohm_m_s": {"300 K": [0.015, 0.15, 1.5, 15], "600 K": [0.015, 0.15, 1.5, 15], "900 K": [0.014, 0.14, 1.4, 14]}, "fermi_level_below_the_valence_band_top_eV": {"300 K": [-0.16, -0.1, -0.04, 0.03], "600 K": [-0.38, -0.26, -0.14, -0.01], "900 K": [-0.62, -0.44, -0.26, -0.07]}, "conductivity_mass_in_electron_masses": {"300 K": [1.9, 1.9, 1.9, 1.8], "600 K": [1.9, 1.9, 1.9, 1.9], "900 K": [2.0, 2.0, 2.0, 2.0]}, "seebeck_mass_in_electron_masses": {"300 K": [8.7, 8.7, 8.7, 9.2], "600 K": [8.1, 8.1, 8.1, 7.9], "900 K": [7.0, 7.0, 7.0, 6.9]}, "highest_power_factor_over_relaxation_time_1e10_W_per_m_K2_s": {"300 K": 58, "600 K": 100, "900 K": 120}, "doping_at_that_power_factor_per_cm3": {"300 K": 1e+21, "600 K": 1e+21, "900 K": 1e+21}, "seebeck_coefficient_at_that_power_factor_microvolt_per_K": {"300 K": 195, "600 K": 259, "900 K": 292}, "gap_of_these_bands_eV": 3.77}, "structure": {"cell": {"a": 8.605}, "sites": [["Ba", "8c", 0.25, 0.25, 0.25], ["Dy", "4a", 0, 0, 0], ["Bi", "4b", 0.5, 0.5, 0.5], ["O", "24e", 0.2571, 0, 0]], "relaxed_in": "r²SCAN", "starting_structure": "a measured one from the Crystallography Open Database"}, "ground_state": {"method": "r²SCAN", "program": "our DFT code", "energy_above_hull_meV_per_atom": 6, "magnetic_order_without_4f_moments": "none"}, "notes_on_the_results": {"notes": ["The bands are r²SCAN's, corrected by a fit to HSE06's own levels at 52 k-points. Near the edges the fit misses a point that is left out of it by about 5 meV, on average.", "The bands have a gap of 3.77 eV, against a gap of 2.77 eV in r²SCAN. The 4f electrons of Dy are held in the core. That leaves out their moments, which would scatter the carriers, and their levels, which may lie in the gap and trap them.", "Within 0.3 eV of their top, the valence bands have maxima at Γ (one valley, shared by 3 bands) and at L (4 valleys, shared by 2 bands, 0.08 eV lower). Valleys with a barrier of under 15 meV between them count as one.", "These bands leave out spin–orbit coupling, which our DFT code can't give with the PAW files that we made to hold 4f in the core. It would change the coefficient wherever it splits or moves a band's edge, and may well split the holes', which several bands share. In VASP's r²SCAN, the bands have a gap of 2.77 eV with it, and a gap of 2.76 eV without.", "The highest power factor is sought among the dopings of 10¹⁷ to 10²¹ per cm³ that give the coefficient the carriers' own sign, and leave the Fermi level within 0.5 eV of the gap. At 300, 600 and 900 K it is still rising at one of those limits.", "The remaining notes are on the crystal's structure and ground state.", "The crystal lies 6 meV per atom above another structure of this formula, one built by analogy with a form of Ba₂TbBiO₆, in space group C2/m."]}, "run_times": {"this_property": ["Our DFT code, r²SCAN single point with band energies, 6 runs (10 atoms, 4×4×4 k-mesh): from 9 s (bands at 11 k-points) to 19 s (bands at 54 k-points) on 4 vCPUs (Intel Xeon), summing to 80 s.", "Gaussian-process model of a hybrid's correction to the bands, 3 runs: 1 to 2 s each on 4 vCPUs (AMD EPYC), summing to 4 s.", "Our DFT code, HSE06 single point with band energies, 2 runs (10 atoms, 3×3×3 k-mesh, light settings): 76 s (bands at 20 k-points) and 2.2 min (bands at 28 k-points) on 16 vCPUs (Intel Xeon).", "BoltzTraP2, band interpolation and Boltzmann transport (10 atoms, 10 bands, 135 irreducible k-points): 7 s on 4 vCPUs (AMD EPYC).", "BoltzTraP2, band interpolation and search for valleys (10 atoms, 10 bands, 135 irreducible k-points): 4 s on 4 vCPUs (AMD EPYC).", "Together these used 62 vCPU-minutes."]}}